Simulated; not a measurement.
{"formula": "Ca3SnBi4", "space_group": "Pmn2_1", "property": "plasma frequency and Fermi velocity", "method": {"name": "r²SCAN+rVV10", "program": "The DFT code and BoltzTraP2 26.3.1", "known_error": "In our tests on 28 metals, its plasma frequencies missed the measured ones by 13% in the median and were mostly too high, most of all in the magnets Fe and FeSn, at 1.7 and 2.6 times the measured."}, "notes": ["BoltzTraP2 interpolated the bands from 3780 irreducible k-points. The sums over the Fermi surface are at 300 K, without spin–orbit coupling. The plasma frequency is Drude's, unscreened. All electrons are taken to have one mean free path λ, which isn't calculated. Correlations that make electrons heavier are left out."], "values": {"plasma_frequency_eV": 2.22, "rms_fermi_velocity_1e5_m_per_s": 4.08, "resistivity_times_mean_free_path_1e-16_ohm_m2": 46.7, "lowest_plasma_frequency_eV": 1.62, "highest_plasma_frequency_eV": 3.04, "resistivity_times_mean_free_path_along_best_axis_1e-16_ohm_m2": 28.9, "resistivity_times_mean_free_path_along_worst_axis_1e-16_ohm_m2": 71.8}, "structure": {"cell": {"a": 10.98, "b": 6.673, "c": 6.609}, "sites": [["Ca", "2a", 0, 0.0253, 0], ["Ca", "4b", 0.2411, 0.6374, 0.2467], ["Sn", "2a", 0, 0.9671, 0.4829], ["Bi", "2a", 0, 0.4188, 0.4765], ["Bi", "2a", 0, 0.5147, 0.9863], ["Bi", "4b", 0.231, 0.8738, 0.7207]], "relaxed_in": "r²SCAN+rVV10", "starting_structure": "a calculated one from the Alexandria database"}, "ground_state": {"method": "r²SCAN+rVV10", "program": "dft", "energy_above_hull_meV_per_atom": 56, "magnetic_order": "none"}, "notes_on_the_results": {"notes": ["The plasma frequency is 3.04 eV along c, 1.68 along b and 1.62 along a, with a root mean square of 2.22. On their own k-mesh, these sums have 0.34 states per eV and atom at the Fermi level.", "The resistivity times λ is 28.9 × 10⁻¹⁶ Ω m² along c, 63.7 along a and 71.8 along b, with a harmonic mean of 46.7."]}, "run_times": {"this_property": ["r²SCAN+rVV10 single point with band energies, 13 runs (16 atoms, 90 k-points): from 27 s (bands at 36 k-points) to 6.5 min (bands at 1,260 k-points) on 16 vCPUs, summing to 33 min.", "BoltzTraP2, band interpolation and Boltzmann transport, 5 runs (16 atoms, 8 bands): from 4 s (36 irreducible k-points) to 9 s (1,370 irreducible k-points) on 4 vCPUs (AMD EPYC), summing to 27 s.", "BoltzTraP2, band interpolation and Boltzmann transport (16 atoms, 8 bands, 3,780 irreducible k-points): 47 s on 32 vCPUs (AMD EPYC).", "Together these used 9.2 vCPU-hours."]}}